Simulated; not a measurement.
{"formula": "Ca2PtZn4Ga3", "space_group": "P-4m2", "property": "Bader charges", "method": {"name": "r²SCAN, with Bader's analysis of the density", "program": "our DFT code", "known_error": "In our tests on over 100 crystals, our DFT code's and VASP's mean charges of an element differed by 0.01 e in the median, and by about 0.3 e at most, in perchlorates, where our DFT code's match a calculation with all the electrons."}, "notes": ["Sites are numbered by element in the order of the structure's list, and are given only where an element's atoms differ by 0.05 e or more.", "A Bader charge is not an oxidation state: in a salt it's usually smaller, and in an alloy it also counts how the atoms share the space.", "Our own script averages the atoms' charges, and gives any maximum of the density on a bond between two like atoms of a non-metal or metalloid to those atoms.", "Electrons between the atoms, as in an electride, count as an atom's unless the density has a maximum there.", "The values leave out spin–orbit coupling."], "structure": {"cell": {"a": 4.195, "c": 10.613}, "sites": [["Ca", "2g", 0, 0.5, 0.2464], ["Pt", "1a", 0, 0, 0], ["Zn", "1c", 0.5, 0.5, 0.5], ["Zn", "1d", 0, 0, 0.5], ["Zn", "2g", 0, 0.5, 0.8665], ["Ga", "1b", 0.5, 0.5, 0], ["Ga", "2g", 0, 0.5, 0.6356]], "relaxed_in": "r²SCAN", "starting_structure": "a calculated one from the Alexandria database"}, "values": {"mean_charges_e": {"Ca": 1.42, "Pt": -1.17, "Zn": -0.14, "Ga": -0.37}, "charges_of_unlike_sites_e": {"Ga1": -0.01, "Ga2": -0.55}, "mean_basin_volumes_Å3": {"Ca": 14.2, "Pt": 25.6, "Zn": 17.5, "Ga": 20.9}}, "ground_state": {"method": "r²SCAN", "program": "our DFT code", "energy_above_hull_meV_per_atom": 70, "magnetic_order": "none"}, "run_times": {"this_property": ["Our DFT code, r²SCAN single point with Bader charges (10 atoms, 486 k-points): 46 s on 4 vCPUs (AMD EPYC)."]}}